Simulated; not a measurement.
{"formula": "MnRh4CuIn2", "space_group": "P4/mmm", "property": "electric field gradients and quadrupole couplings", "method": {"name": "r²SCAN", "program": "dft", "known_error": "In our tests on 74 crystals, none a known magnet or with a U, 83 quadrupole couplings lay typically 10% from the measured ones, but small ones can be far off, and in four salts with nearly degenerate d orbitals Fe's Mössbauer splittings were mostly 1.6 to 3 times too large."}, "notes": ["The gradients are for atoms at rest. Vzz is the tensor's principal value of largest size. A coupling is the size of eQVzz/h, for the isotope's tabulated quadrupole moment Q (Stone, IAEA, INDC(NDS)-0833, 2021). A site's number counts its element's sites in the structure's order.", "Spin–orbit coupling is left out, which can move the gradients at and beside In. In our tests it moved some heavy elements' by next to nothing, and Bi's in Bi₂Se₃ by over half.", "The remaining notes are on the crystal's structure and ground state.", "A non-collinear magnetic order, of which none was calculated, may be lower.", "r²SCAN can give a metal moments that are too large, or that the real one lacks, and can choose the wrong order."], "caution": "Some of these results are doubtful; see the notes after them.", "values": {"sites": {"Mn": {"Vzz_1e21_V_per_m2": 0.1, "asymmetry": 0.47, "isotope": "55Mn", "quadrupole_coupling_size_MHz": 0.794, "highest_NQR_line_MHz": 0.229}, "Rh": {"Vzz_1e21_V_per_m2": -1.32, "asymmetry": 0.75}, "Cu": {"Vzz_1e21_V_per_m2": 0.11, "asymmetry": 0.43, "Vzz_axis": "along c", "isotope": "63Cu", "quadrupole_coupling_size_MHz": 0.579, "highest_NQR_line_MHz": 0.299}, "In1": {"Vzz_1e21_V_per_m2": -1.09, "asymmetry": 0.16, "isotope": "115In", "quadrupole_coupling_size_MHz": 20.3, "highest_NQR_line_MHz": 3.37}, "In2": {"Vzz_1e21_V_per_m2": 1.07, "asymmetry": 0.17, "isotope": "115In", "quadrupole_coupling_size_MHz": 19.9, "highest_NQR_line_MHz": 3.31}}}, "structure": {"cell": {"a": 4.385, "c": 6.21}, "sites": [["Mn", "1a", 0, 0, 0], ["Rh", "4i", 0, 0.5, 0.2518], ["Cu", "1d", 0.5, 0.5, 0.5], ["In", "1b", 0, 0, 0.5], ["In", "1c", 0.5, 0.5, 0]], "relaxed_in": "r²SCAN", "starting_structure": "a calculated one from the Open Quantum Materials Database"}, "ground_state": {"method": "r²SCAN", "program": "dft", "energy_above_hull_meV_per_atom": 30, "magnetic_order": "antiferromagnetic"}, "notes_on_the_results": {"notes": ["At Cu, a coarser mesh of k-points changes the gradient by 13%.", "By Löwdin's projections, Cu's d orbitals hold 9.72 electrons, and dxy + dx²−y² − (dxz + dyz)/2 − dz² is 0.00, with z along the axis of Vzz. These counts move charge from anions to cations, so they compare only between sites with like neighbours, and to about 0.03 electron. A positive imbalance makes Vzz more positive, but uneven p orbitals, which aren't counted, often outweigh it.", "At Mn, Rh, In1 and In2, a coarser mesh of k-points may change the gradient by up to a quarter, or by 0.04 × 10²¹ V/m² where it is small.", "The gradients are those of the magnetic state, whose order, uneven filling of the orbitals or slight distortion can give a site a gradient or an asymmetry that the structure's symmetry forbids. Where it makes a site's atoms differ, the largest is given. Vzz runs from −1.32 to −1.02 at Rh. An NQR line leaves out the hyperfine field of that order, which would split it."]}, "run_times": {"this_property": ["r²SCAN single point with electric field gradients, 2 runs (16 atoms, spin-polarised): 36 s (384 k-points) and 61 s (768 k-points) on 16 vCPUs (AMD EPYC).", "r²SCAN single point (16 atoms, 384 k-points, spin-polarised): 44 s on 16 vCPUs (AMD EPYC).", "Together these used 38 vCPU-minutes."]}}